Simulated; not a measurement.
{"formula": "CaLa3Zn2", "space_group": "P4/mmm", "property": "orbital make-up of the electronic states", "method": {"name": "r²SCAN, with Löwdin's projections of the states", "program": "our DFT code", "known_error": "In our tests on 61 crystals, our DFT code and VASP agreed within 0.05 eV on a centre and 1 point on a share nine times in ten, but another choice of orbitals often changes a share by 10 to 60% of itself, and typically moves a centre by 0.1 eV, or by 0.3 for an early metal's d and 0.7 for a metal's p."}, "notes": ["Our DFT code projects the states on free atoms' orbitals, made orthogonal by Löwdin's method, and our own script averages over energy, so counts and shares are approximate.", "A shell's centre is the mean energy of the middle 80% of its filled states, over all its element's atoms, and its marks are the means around their 10% and 90% points. Its count includes its share of the bonds, so a formally empty shell has one too.", "In our tests against measurement (in arXiv:1505.05245 and arXiv:2007.11150), r²SCAN put the d states of Zn and Cd 1.6 to 3.2 eV too high.", "Energies are from the Fermi level, and states are counted down to −12 eV, or −17 for La 5d and Zn 3d. A shell may have gaps between its marks, so its centre is a mean and needn't be a level. Weight in a distant band can pull a mark far out, and the centre too.", "Densities of states are of both spins, and are converged to about 5%, except beside narrow peaks and in dips. Those at the Fermi level are averaged over about 0.1 eV, so beside a steep edge they take in its tail.", "The rest of the states lies in shells that aren't named, such as most elements' outer s, or in no orbital, as between the atoms. Most metals' empty p shells aren't projected on, so their neighbours' counts and shares take in part of that weight.", "The empty d shell of Ca is projected on for the shares, and not for the counts.", "The d shells of Ca and La are wide enough to take in part of the neighbours' states, so their weight in the filled states and at the Fermi level can be too high.", "The f shell of La is empty in the free atom, so its count is mixed in from other states, and its weight in the filled states and at the Fermi level depends much on the projection."], "caution": "The crystal's structure or ground state is in some doubt; see the notes after the results.", "structure": {"cell": {"a": 3.829, "c": 12.829}, "sites": [["Ca", "1a", 0, 0, 0], ["La", "1d", 0.5, 0.5, 0.5], ["La", "2h", 0.5, 0.5, 0.2265], ["Zn", "2g", 0, 0, 0.3577]], "relaxed_in": "r²SCAN", "starting_structure": "a calculated one from the Alexandria database"}, "values": {"filled_shells": {"La 5d": {"electrons_per_atom": 2.7, "centre_eV": -1.28, "lower_mark_eV": -4.0, "upper_mark_eV": -0.2}, "La 4f": {"electrons_per_atom": 0.1, "centre_eV": -0.91, "lower_mark_eV": -3.7, "upper_mark_eV": -0.2}, "Zn 3d": {"electrons_per_atom": 9.9, "centre_eV": -7.14, "lower_mark_eV": -7.2, "upper_mark_eV": -7.1}}, "states_at_the_fermi_level_per_eV_per_atom": 0.66, "mean_states_per_eV_per_atom_in_ranges_from_the_fermi_level": {"−1.5 to 0 eV": 0.9, "−0.3 to 0 eV": 0.82, "0 to 0.3 eV": 0.88, "0 to 1.5 eV": 1.4}, "shares_at_the_fermi_level_percent": {"La 5d": 72, "Ca 3d": 7, "La 4f": 5, "Zn 3d": 1, "the rest": 15}, "states_at_the_fermi_level_per_eV_per_atom_of_its_element": {"Ca 3d": 0.29, "La 5d": 0.95, "La 4f": 0.068, "Zn 3d": 0.015}}, "ground_state": {"method": "r²SCAN", "program": "our DFT code", "energy_above_hull_meV_per_atom": 21, "magnetic_order": "ferrimagnetic", "kind_of_order_is_decided_in_this_method": false}, "notes_on_the_results": {"notes": ["Within 1.5 eV of the Fermi level the density of states, per eV and atom and averaged over about 0.1 eV, is highest (2.26) at the upper end of that range. Within 1.5 eV of the Fermi level it is lowest (0.61) at the lower end of that range.", "The remaining notes are on the crystal's structure and ground state.", "The magnetic order is undecided, since a rougher run with opposed spins, which are slight within the atomic spheres, ended near or below parallel spins and wasn't followed up. DFT often gives a metal weak moments that the real one lacks, so this one's may not be real."]}, "run_times": {"this_property": ["Our DFT code, r²SCAN single point with density of states, 4 runs (6 atoms, 1,445-point k-mesh for the density of states, spin-polarised): from 55 s (243 k-points) to 5.2 min (980 k-points) on 16 vCPUs (AMD EPYC), summing to 12 min.", "Of these, the runs added for the analysis of the shells (methods run: r²SCAN) used 98 vCPU-minutes.", "Of these, the runs added for the analysis of the Fermi level (methods run: r²SCAN) used 87 vCPU-minutes.", "A calculation may also rest on runs that weren't added for it."]}}